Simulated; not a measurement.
{"formula": "Ra2ScO3Cl", "space_group": "P4/nmm", "property": "electric field gradients and quadrupole couplings", "method": {"name": "r²SCAN", "program": "dft", "known_error": "In our tests on 74 crystals, 83 quadrupole couplings of various elements lay typically 10% from the measured ones, and within 25% four times in five, though small ones can be far off."}, "notes": ["The gradients are for atoms at rest. Vzz is the tensor's principal value of largest size. A coupling is the size of eQVzz/h, for the isotope's tabulated quadrupole moment Q (Stone, IAEA, INDC(NDS)-0833, 2021). A site's number counts its element's sites in the structure's order.", "We haven't compared a gradient at Ra1 and Ra2 with measurement, so the known error doesn't cover it.", "The values leave out spin–orbit coupling.", "The remaining notes are on the crystal's structure and ground state.", "Nearly all the compounds of Ra from which the hull is built are copies of like elements' compounds, so a missing competing phase is likelier than usual.", "The gap in r²SCAN is typically 20 to 30% too narrow, by our tests."], "structure": {"origin_choice": 2, "cell": {"a": 4.265, "c": 15.391}, "sites": [["Ra", "2c", 0.25, 0.25, 0.0963], ["Ra", "2c", 0.25, 0.25, 0.3494], ["Sc", "2c", 0.25, 0.25, 0.7883], ["O", "2c", 0.25, 0.25, 0.9154], ["O", "4f", 0.75, 0.25, 0.2317], ["Cl", "2c", 0.25, 0.25, 0.5764]], "relaxed_in": "r²SCAN", "starting_structure": "a guess, made by putting other elements into another crystal's structure, with its cell estimated from like compounds, by learned potentials and a fit to DFT's volumes"}, "values": {"sites": {"Ra1": {"Vzz_1e21_V_per_m2": -12.5, "asymmetry": 0.0}, "Ra2": {"Vzz_1e21_V_per_m2": -2.29, "asymmetry": 0.0}, "Sc": {"Vzz_1e21_V_per_m2": 3.82, "asymmetry": 0.0, "isotope": "45Sc", "quadrupole_coupling_size_MHz": 20.3, "highest_NQR_line_MHz": 4.35}, "O1": {"Vzz_1e21_V_per_m2": -1.68, "asymmetry": 0.0, "isotope": "17O", "quadrupole_coupling_size_MHz": 1.04, "highest_NQR_line_MHz": 0.312}, "O2": {"Vzz_1e21_V_per_m2": -1.38, "asymmetry": 0.2, "isotope": "17O", "quadrupole_coupling_size_MHz": 0.856, "highest_NQR_line_MHz": 0.255}, "Cl": {"Vzz_1e21_V_per_m2": 1.74, "asymmetry": 0.0, "Vzz_axis": "along c (along its bonds to Ra and Sc)", "isotope": "35Cl", "quadrupole_coupling_size_MHz": 3.43, "highest_NQR_line_MHz": 1.71}}}, "ground_state": {"method": "r²SCAN", "program": "dft", "energy_above_hull_meV_per_atom": 0, "magnetic_order": "none"}, "notes_on_the_results": {"notes": ["By Löwdin's projections, Cl's p orbital along the axis of Vzz holds 1.81 electrons, and the two across it 1.82 each on average. These counts move charge from anions to cations, so they compare only between sites with like neighbours, and to about 0.03 electron. In our tests an imbalance of under 0.2 electron followed the gradient poorly."]}, "run_times": {"this_property": ["r²SCAN single point with electric field gradients (14 atoms, 144 k-points): 25 s on 4 vCPUs (Intel Xeon).", "r²SCAN single point (14 atoms, 144 k-points): 42 s on 4 vCPUs (Intel Xeon).", "Together these used 4.5 vCPU-minutes."]}}